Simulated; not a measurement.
{"formula": "Pd6InGa", "space_group": "P4/mmm", "property": "relaxed structure and formation energy", "method": {"name": "r²SCAN", "program": "dft", "known_error": "On alloys and other crystals with few anions or none in our tests, it missed measured formation enthalpies by 0.05 eV per atom and volumes by 1.5% on average. Its competing phases and elements may have used any of our builds. Put on one zero, their energies agreed within 0.13 meV per atom in nine of ten, but about one magnetic run in fifty ended in another state."}, "notes": ["A learned potential took the relaxation's first steps, and DFT finished it. No distortion of lower symmetry was looked for, except any that an order of spins or orbitals brings, so the crystal may be unstable against one.", "The hull is built from a list of measured and predicted phases of these elements, in the same method. Most of those were relaxed by a learned potential and then loosely by DFT, which in a few left the potential's cell as it was.", "In our tests the cohesive energies of 22 transition metals missed by 0.4 eV per atom on average, and a compound carries its elements' errors in proportion.", "The states at the Fermi level are averaged over about 0.1 eV.", "A label such as Pd1 counts that element's sites, in the structure's order.", "The formation energy is relative to fcc Pd (ferromagnetic in r²SCAN, unlike the real metal; the moments lower that metal by about 10 meV per Pd atom), tetragonal In and α-Ga.", "Our list of phases has no other structure of this formula, so none was compared."], "structure": {"cell": {"a": 3.964, "c": 7.804}, "sites": [["Pd", "1a", 0, 0, 0], ["Pd", "1b", 0, 0, 0.5], ["Pd", "4i", 0, 0.5, 0.2607], ["In", "1c", 0.5, 0.5, 0], ["Ga", "1d", 0.5, 0.5, 0.5]], "relaxed_in": "r²SCAN", "before_relaxation": {"source": "a calculated one from the Alexandria database", "space_group": "P4/mmm", "cell": {"a": 3.996, "c": 7.897}, "sites": [["Pd", "1a", 0, 0, 0], ["Pd", "1b", 0, 0, 0.5], ["Pd", "4i", 0, 0.5, 0.2604], ["In", "1c", 0.5, 0.5, 0], ["Ga", "1d", 0.5, 0.5, 0.5]]}}, "values": {"formation_energy_eV_per_atom": -0.457, "energy_above_hull_meV_per_atom": 48, "cohesive_energy_eV_per_atom": 4.19, "band_gap_eV": 0.0, "states_at_fermi_level_per_eV_per_atom": 0.8, "unenhanced_sommerfeld_coefficient_mJ_per_K2_per_mol_of_atoms": 1.89, "density_g_per_cm3": 11.14, "volume_Å3_per_atom": 15.33, "magnetic_order": "none", "dimensions_of_bonding": 3, "is_polar": false, "nearest_neighbours_Å": {"Pd–Ga": 2.72, "Pd–Pd": 2.72, "Pd–In": 2.8}, "neighbours": {"Pd1": "4 In at 2.80 Å and 8 Pd at 2.84 Å [cuboctahedron]", "Pd2": "8 Pd at 2.72 Å and 4 Ga at 2.80 Å [cuboctahedron]", "Pd3": "8 Pd (2 at 2.72, 4 at 2.80 and 2 at 2.84 Å), 2 Ga at 2.72 Å and 2 In at 2.84 Å [cuboctahedron]", "In": "12 Pd (4 at 2.80 and 8 at 2.84 Å) [cuboctahedron]", "Ga": "12 Pd (8 at 2.72 and 4 at 2.80 Å) [cuboctahedron]"}, "shortest_distances_of_other_pairs_Å": {"In–Ga": 3.9, "In–In": 3.96, "Ga–Ga": 3.96}, "lowest_mixture_of_other_formulas": [{"formula": "Pd13Ga5", "space_group": "C2/m", "share_of_atoms": 0.45, "formation_energy_eV_per_atom": -0.558, "structure_is_from": "the Materials Project"}, {"formula": "Pd3In", "space_group": "I4/mmm", "share_of_atoms": 0.3, "formation_energy_eV_per_atom": -0.503, "structure_is_from": "the Materials Project"}, {"formula": "Pd4In", "space_group": "I4/m", "share_of_atoms": 0.25, "formation_energy_eV_per_atom": -0.414, "structure_is_from": "our own calculations"}], "energy_above_that_mixture_meV_per_atom": 48}, "notes_on_the_results": {"notes": ["No lower state came from starting with parallel or opposed spins."]}, "run_times": {"relaxation_and_ground_state": ["The learned potential PET-MAD, first guess at the structure, which DFT may not use (8 atoms): 11 s on 4 vCPUs (AMD EPYC).", "r²SCAN single point, 17 runs: from 9 s (8 atoms, 64 k-points, spin-polarised) to 44 s (16 atoms, 196 k-points, spin-polarised, light settings) on 4 vCPUs (AMD EPYC), summing to 4.9 min.", "r²SCAN relaxation (8 atoms, 294 k-points, 4 steps): 17 s on 4 vCPUs (AMD EPYC).", "r²SCAN single point with band energies (8 atoms, 384 k-points, bands at 186 k-points): 19 s on 4 vCPUs (AMD EPYC).", "Together these used 23 vCPU-minutes."]}}